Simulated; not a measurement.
{"formula": "Ti3Sb", "space_group": "Pm-3n", "property": "Mössbauer parameters", "of": {"nucleus": "121Sb"}, "method": {"name": "r²SCAN", "program": "dft", "known_error": "In our tests its isomer shifts missed 16 measured ones by 0.5 mm/s on average, and its quadrupole couplings missed 83 measured ones of various elements, three of them Sb's, by 10% in the median."}, "notes": ["The parameters are for atoms at rest.", "The hyperfine field rests on the calculated magnetic order, leaves out its orbital and dipolar parts, and isn't given as a value. At Sb in Pd₂MnSb it was 15% too large (Phys. Rev. C 13, OSTI 7362589).", "The isomer shift is against InSb, from the density at the nucleus by a straight line that is fitted to measured shifts. In our tests that line put InSb itself at +0.47 mm/s, and not at zero. How well it ranks similar crystals hasn't been tested.", "The values leave out spin–orbit coupling.", "The remaining notes are on the crystal's structure and ground state.", "r²SCAN can give a metal moments that are too large, or that the real one lacks, and can choose the wrong order."], "caution": "The crystal's structure or ground state is in some doubt; see the notes after the results.", "values": {"sites": {"Sb": {"isomer_shift_mm_per_s": 2.96, "quadrupole_coupling_mm_per_s": 0, "contact_hyperfine_field_T": null}}}, "structure": {"cell": {"a": 5.227}, "sites": [["Ti", "6c", 0.25, 0, 0.5], ["Sb", "2a", 0, 0, 0]], "relaxed_in": "r²SCAN", "starting_structure": "a measured one from the Crystallography Open Database"}, "ground_state": {"method": "r²SCAN", "program": "dft", "energy_above_hull_meV_per_atom": 0, "magnetic_order": "ferromagnetic"}, "notes_on_the_results": {"notes": ["At Sb the calculation gives a contact hyperfine field of −31.5 T, counted as positive along the crystal's net spin moment.", "By Löwdin's projections, Sb's valence shell holds 1.49 s and 3.94 p electrons. These counts move charge from anions to cations, so they compare only between sites with like neighbours, and to about 0.03 electron. In a few test crystals an s electron was worth about −19 mm/s of shift, and a p electron +1.", "The remaining notes are on the crystal's structure and ground state.", "Learned potentials relaxed some other structures of this formula and put them higher, and DFT didn't calculate them, so one may still be lower."]}, "run_times": {"this_property": ["r²SCAN single point with electric field gradients (8 atoms, 2,916 k-points, spin-polarised): 14 s on 16 vCPUs (AMD EPYC).", "r²SCAN single point with electric field gradients (8 atoms, 1,372 k-points, spin-polarised): 33 s on 4 vCPUs (AMD EPYC).", "r²SCAN single point (8 atoms, 864 k-points, spin-polarised): 51 s on 4 vCPUs (Intel Xeon).", "Together these used 9.3 vCPU-minutes."]}}